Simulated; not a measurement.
{"formula": "Y2CoSb", "space_group": "P2_1/m", "property": "electric field gradients and quadrupole couplings", "method": {"name": "r²SCAN", "program": "dft", "known_error": "In our tests on 74 crystals, none a known magnet or with a U, 83 quadrupole couplings lay typically 10% from the measured ones, but small ones can be far off, and in four salts with nearly degenerate d orbitals Fe's Mössbauer splittings were mostly 1.6 to 3 times too large."}, "notes": ["The gradients are for atoms at rest. Vzz is the tensor's principal value of largest size. A coupling is the size of eQVzz/h, for the isotope's tabulated quadrupole moment Q (Stone, IAEA, INDC(NDS)-0833, 2021). A site's number counts its element's sites in the structure's order.", "Spin–orbit coupling is left out, which can move the gradients at and beside Sb. In our tests it moved some heavy elements' by next to nothing, and Bi's in Bi₂Se₃ by over half.", "The gradients are those of the magnetic state, whose order, uneven filling of the orbitals or slight distortion can give a site a gradient or an asymmetry that the structure's symmetry forbids. Where it makes a site's atoms differ, the largest is given. An NQR line leaves out the hyperfine field of that order, which would split it.", "The remaining notes are on the crystal's structure and ground state.", "r²SCAN puts the magnetic metals Cr, Fe and Co too low in energy beside many of their compounds, so one that has been made can seem unstable, most of all where that element is among its competing phases.", "r²SCAN can give a metal moments that are too large, or that the real one lacks, and can choose the wrong order."], "caution": "Some of these results are doubtful; see the notes after them.", "structure": {"cell": {"a": 6.025, "b": 4.07, "c": 8.415, "beta": 109.21}, "sites": [["Y", "2e", 0.1793, 0.25, 0.4095], ["Y", "2e", 0.738, 0.25, 0.9475], ["Co", "2e", 0.13, 0.25, 0.7856], ["Sb", "2e", 0.6253, 0.25, 0.2901]], "relaxed_in": "r²SCAN", "starting_structure": "a calculated one from the Alexandria database"}, "values": {"sites": {"Y1": {"Vzz_1e21_V_per_m2": 2.05, "asymmetry": 0.62}, "Y2": {"Vzz_1e21_V_per_m2": -1.94, "asymmetry": 0.27}, "Co": {"Vzz_1e21_V_per_m2": -4.07, "asymmetry": 0.3, "isotope": "59Co", "quadrupole_coupling_size_MHz": 41.4, "highest_NQR_line_MHz": 8.78}, "Sb": {"Vzz_1e21_V_per_m2": 2.0, "asymmetry": 0.24, "Vzz_axis": "at 89° to its shortest bond (to Co)", "isotope": "121Sb", "quadrupole_coupling_size_MHz": 26.3, "highest_NQR_line_MHz": 7.79}}}, "ground_state": {"method": "r²SCAN", "program": "dft", "energy_above_hull_meV_per_atom": 126, "magnetic_order": "antiferromagnetic"}, "notes_on_the_results": {"notes": ["By Löwdin's projections, Sb's p orbital along the axis of Vzz holds 1.32 electrons, and the two across it 1.34 each on average. These counts move charge from anions to cations, so they compare only between sites with like neighbours, and to about 0.03 electron. In our tests an imbalance of under 0.2 electron followed the gradient poorly.", "At Y1, Y2 and Co, a coarser mesh of k-points may change the gradient by up to a quarter, or by 0.04 × 10²¹ V/m² where it is small."]}, "run_times": {"this_property": ["r²SCAN single point with electric field gradients, 2 runs (16 atoms, spin-polarised): 81 s (240 k-points) and 3.4 min (486 k-points) on 16 vCPUs (Intel Xeon).", "r²SCAN single point (16 atoms, 240 k-points, spin-polarised): 2.4 min on 16 vCPUs (Intel Xeon).", "Together these used 1.9 vCPU-hours."]}}